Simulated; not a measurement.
{"formula": "CaZrGe2O7", "space_group": "C2", "property": "piezoelectric response", "method": {"name": "r²SCAN, from the Berry phases and stresses of strained cells, the Born charges and the vibrations at Γ, at 0 K", "program": "dft", "known_error": "In our tests of r²SCAN on three crystals like wurtzite, d₃₃ was 2 to 20% from the measured one, and a soft crystal's coefficients, or those whose electrons' and atoms' parts largely cancel, can be much further off."}, "notes": ["The coefficients are the independent ones of one domain, in Voigt's notation, with x along a and y in the plane of a and b. e is for a held strain, and d for a free crystal. Both change sign in the inverted crystal.", "The remaining notes are on the crystal's structure and ground state.", "The gap in r²SCAN is typically 20 to 30% too narrow, by our tests."], "caution": "Some of these results are doubtful; see the notes after them.", "values": {"largest_longitudinal_e_C_per_m2": 2.0, "largest_longitudinal_d_pC_per_N": null, "largest_shear_d_pC_per_N": null, "size_of_hydrostatic_d_pC_per_N": 2.1, "largest_longitudinal_g_mV_m_per_N": null, "largest_thickness_coupling_k2_percent": null, "largest_shear_thickness_coupling_k2_percent": null, "largest_clamped_film_e31f_C_per_m2": null, "largest_harvesting_figure_GPa": null, "e_C_per_m2": {"e14": 1.61, "e16": 0.06, "e21": -0.06, "e22": -0.26, "e23": -0.36, "e25": 0.1, "e34": -1.97, "e36": 0.25}, "d_pC_per_N": null, "elastic_constants_GPa": {"C11": 218, "C12": 86.1, "C13": 103, "C22": 172, "C23": 111, "C33": 202, "C44": 22.0, "C55": 75.3, "C66": 50.5, "C15": -8.0, "C25": 37.5, "C35": 22.0, "C46": 26.0}}, "structure": {"cell": {"a": 7.001, "b": 8.818, "c": 4.885, "beta": 101.56}, "sites": [["Ca", "2a", 0, 0, 0], ["Zr", "2a", 0, 0.6059, 0], ["Ge", "4c", 0.22, 0.283, 0.4196], ["O", "2b", 0, 0.2141, 0.5], ["O", "4c", 0.1106, 0.7922, 0.2686], ["O", "4c", 0.1903, 0.452, 0.2293], ["O", "4c", 0.2313, 0.6352, 0.7955]], "relaxed_in": "r²SCAN", "starting_structure": "a calculated one from the Open Quantum Materials Database"}, "ground_state": {"method": "r²SCAN", "program": "dft", "energy_above_hull_meV_per_atom": 5, "magnetic_order": "none"}, "notes_on_the_results": {"notes": ["Strain coefficients, for a free crystal, as calculated but too unsure to count: d₁₄ = 184, d₁₆ = −93.4, d₂₁ = 1.3, d₂₂ = −1.5, d₂₃ = −1.9, d₂₅ = 2.9, d₃₄ = −244 and d₃₆ = 130 pC/N.", "The longitudinal e is largest in size along (x, y, z) = (−0.29, 0.59, 0.75), at −2.00 C/m². Of that, −0.06 comes from the electrons with the atoms held, and −1.94 from the atoms' shifts, to which the vibration at 50 cm⁻¹ (70% Ca and 21% O, by kinetic energy) gives −1.67.", "The coupling k² of a plate's longitudinal thickness vibration is too unsure to count as a result, since a strain or a vibration is so soft that a small error in its stiffness would change it by more than a quarter. A shear thickness vibration's k² is too unsure to count as a result, since a small error in the forces would change it by more than a quarter.", "A clamped film's transverse coefficient e₃₁,f is too unsure to count as a result, since a small error in the forces would change it by more than a quarter.", "The strain coefficients d are too unsure to count one by one, since together they would change by more than a quarter with C₁₁, C₂₂, … C₆₆ each 1 GPa stiffer and the vibrations stiffer by their likely error. Most of that change comes from the vibrations, the lowest of which is at 50 cm⁻¹. So stiffened, the largest longitudinal d would be 44.8 pC/N, a plate's largest voltage coefficient g would be 176 mV m/N and the largest shear coefficient would be 113 pC/N. The hydrostatic coefficient, which is the polarisation that an equal pressure on all sides gives, is less sensitive, and is 2.1 pC/N in size. For a field along the polar axis, in whichever sense gives the larger result, the least of the three principal strain coefficients is −1.9 pC/N.", "Those oversensitive figures came out as follows: the longitudinal k² 15.9%, the shear k² 79.4%, e₃₁,f 6.78 C/m², e₃₁,f²/ε 107.3 GPa, the largest longitudinal d 133.0 pC/N, a plate's largest g 249.8 mV m/N and the largest shear coefficient 342.5 pC/N."]}, "run_times": {"this_property": ["r²SCAN DFPT Γ-point phonons, permittivity and Born charges with their ground state (11 atoms, 75 k-points, further k-points of its own for the field's response): 72 s on 4 vCPUs (Intel Xeon 6975P-C).", "r²SCAN single point with Berry-phase polarisation, 9 runs (11 atoms, 5×5×5 k-mesh): 13 to 23 s each on 4 vCPUs (AMD EPYC), summing to 2.6 min.", "Together these used 15 vCPU-minutes."]}}